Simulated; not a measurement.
{"formula": "Zn4InGaO7", "space_group": "P6_3/mmc", "property": "electronic permittivity and Born charges", "method": {"name": "HSE06 perturbation theory, with the ions held, on the structure from r²SCAN", "program": "dft", "known_error": "In our tests of HSE06 on 19 crystals without moments, the electronic permittivity was typically 2% from the measured one, and at worst 35% too low."}, "notes": ["The indices and the reflectance, at normal incidence, hold well below the gap and above the vibrations, and the polarisability is by Clausius and Mossotti's relation. A single permittivity is a mean over directions, and the single index and the reflectance follow from the mean electronic permittivity. The principal indices are listed lowest first, and the birefringence is their spread.", "Tensors have x along a and y in the plane of a and b, and a Born tensor is that of the atom at its site's listed position, with a row for each direction of the field. An element's sites are numbered in the structure's order.", "The structure's stability wasn't tested in HSE06.", "The remaining notes are on the crystal's structure and ground state.", "The gap of an oxide of Zn, Cd, In or tetravalent Sn in r²SCAN is often half the real one."], "values": {"electronic_permittivity": 3.76, "refractive_index": 1.94, "principal_refractive_indices": [1.928, 1.944, 1.944], "birefringence": 0.017, "reflectance_below_the_gap": 0.102, "electronic_polarisability_Å3_per_formula_unit": 17.5, "electronic_permittivity_tensor": [[3.78, 0, 0], [0, 3.78, 0], [0, 0, 3.72]], "born_charges_e": [{"site": "Zn1", "mean": 2.12, "tensor": [[2.02, 0, 0], [0, 2.02, 0], [0, 0, 2.32]]}, {"site": "Zn2", "mean": 2.13, "tensor": [[2.09, 0, 0], [0, 2.09, 0], [0, 0, 2.21]]}, {"site": "In", "mean": 3.17, "tensor": [[3.51, 0, 0], [0, 3.51, 0], [0, 0, 2.49]]}, {"site": "Ga", "mean": 3.04, "tensor": [[2.86, 0, 0], [0, 2.86, 0], [0, 0, 3.39]]}, {"site": "O1", "mean": -2.12, "tensor": [[-2.27, 0, 0], [0, -2.27, 0], [0, 0, -1.81]]}, {"site": "O2", "mean": -2.09, "tensor": [[-2.08, 0, 0], [0, -2.08, 0], [0, 0, -2.11]]}, {"site": "O3", "mean": -2.12, "tensor": [[-2.07, 0, 0], [0, -2.07, 0], [0, 0, -2.24]]}, {"site": "O4", "mean": -2.08, "tensor": [[-2.01, 0, 0], [0, -2.01, 0], [0, 0, -2.23]]}]}, "structure": {"cell": {"a": 3.279, "c": 32.831}, "sites": [["Zn", "4e", 0, 0, 0.1713], ["Zn", "4f", "1/3", "2/3", 0.0928], ["In", "2a", 0, 0, 0], ["Ga", "2c", "1/3", "2/3", 0.25], ["O", "2b", 0, 0, 0.25], ["O", "4e", 0, 0, 0.1114], ["O", "4f", "1/3", "2/3", 0.0331], ["O", "4f", "1/3", "2/3", 0.19]], "relaxed_in": "r²SCAN", "starting_structure": "a calculated one from the Materials Project"}, "ground_state": {"method": "r²SCAN", "program": "dft", "energy_above_hull_meV_per_atom": 13, "magnetic_order": "none"}, "notes_on_the_results": {"notes": ["The field's k-mesh was a little too coarse. So the response is corrected by two thirds of the change that r²SCAN shows from that mesh to a converged one, since HSE06's electronic permittivity changed by about that share in our tests. Uncorrected, its mean is 3.71."]}, "run_times": {"this_property": ["HSE06 single point (26 atoms, 27 k-points): 59 s on 16 vCPUs (AMD EPYC).", "HSE06 DFPT permittivity and Born charges with their ground state (26 atoms, 27 k-points): 8.1 min on 16 vCPUs (AMD EPYC).", "r²SCAN DFPT permittivity and Born charges with their ground state, 2 runs (26 atoms): 78 s (27 k-points) and 4.6 min (64 k-points, 800-point k-mesh for the field's response in a reduced basis) on 16 vCPUs.", "Together these used 4.0 vCPU-hours."]}}